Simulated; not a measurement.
{"formula": "Sc2InPuO8", "space_group": "Cmmm", "property": "magnetic ground state among collinear orders", "method": {"name": "r²SCAN", "program": "dft", "known_error": "On compounds of Ce, Yb and the actinides in our tests, it told rightly whether a magnet has a net moment or is an antiferromagnet in 29 of 41, and gave moments to 30 of 43 that have no magnetic order."}, "notes": ["The moments are spins alone, and a site's is that within a sphere whose radius is about 0.4 of its atom's shortest bond.", "A label such as O2 counts that element's sites, in the structure's order.", "The values with spin–orbit coupling rest on a further run, with no atom moved and the spins started along c. All the others leave it out. A small change in an actinide's spin doesn't show that the coupling matters little.", "A partly filled 5f shell has several states in r²SCAN, and a calculation can end in one that is up to 0.1 eV per atom above the lowest, with another gap and another ranking of the magnetic orders.", "The moments on plutonium are the spins alone, without the orbital moment, which opposes the spin and is usually as large or larger. The real moments on plutonium, and their order, may be quite different, or they may vanish.", "r²SCAN puts the filled 5f levels of plutonium too high and the empty ones too low, so the real gap may be much wider than r²SCAN's, as it was by 1.5 to 2 eV in our tests of three dioxides.", "With spin–orbit coupling a gap in r²SCAN is usually too narrow, so it needn't be nearer the real one than the gap without."], "caution": "Some of these results are doubtful; see the notes after them.", "structure": {"cell": {"a": 6.702, "b": 6.94, "c": 6.573}, "sites": [["Sc", "4k", 0, 0, 0.2361], ["In", "2b", 0.5, 0, 0], ["Pu", "2c", 0.5, 0, 0.5], ["O", "4g", 0.1932, 0, 0], ["O", "4h", 0.2056, 0, 0.5], ["O", "8n", 0, 0.3047, 0.2723]], "relaxed_in": "r²SCAN", "starting_structure": "a calculated one from the Alexandria database"}, "values": {"magnetic_order": "antiferromagnetic", "kind_of_order_is_decided_in_this_method": true, "net_moment_μB_per_formula_unit": 0.0, "site_moments_μB": {"Pu": [1.17, -1.17], "O2": [0.06, -0.06], "O3": [0.06, -0.06]}, "with_spin_orbit": {"sizes_of_spin_moments_μB": {"Pu": 1.07}}, "without_it_on_the_same_k_points": {"sizes_of_spin_moments_μB": {"Pu": 1.17}}, "list_of_orders": [{"order": "the ground state's order (spins opposed in half of the Pu–Pu pairs at 4.82 Å and none at 6.57 Å)", "energy_meV_per_magnetic_atom": -1.9}, {"order": "spins opposed in half of the Pu–Pu pairs at 4.82 Å and all at 6.57 Å", "energy_meV_per_magnetic_atom": -1.8}, {"order": "spins opposed in all of the Pu–Pu pairs at 4.82 Å and none at 6.57 Å", "energy_meV_per_magnetic_atom": -0.1}, {"order": "spins opposed in all of the Pu–Pu pairs at 4.82 Å and all at 6.57 Å", "energy_meV_per_magnetic_atom": 0.0}, {"order": "parallel spins", "energy_meV_per_magnetic_atom": 0}]}, "ground_state": {"method": "r²SCAN", "program": "dft", "energy_above_hull_meV_per_atom": 77}, "notes_on_the_results": {"notes": ["By their coarse meshes of k-points, the list's energies can be several meV off.", "Spins are opposed in half of the Pu–Pu pairs at 4.82 Å and in none at 6.57 Å. The spins form alternating (110) layers, 4.8 Å apart.", "This is the lowest state found from seven collinear starts. The list's distances and energies, per Pu, are from rougher runs with fewer k-points, on the structure relaxed from parallel spins. With the full k-points, and relaxed only where that promised a gain, this state lies 1.9 meV per Pu below parallel spins. Relaxing this order promised next to no gain, so its structure is the one to which the parallel start relaxed. The list leaves out further states, from 0.0 up."]}}